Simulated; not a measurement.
{"formula": "CuRuTaO6", "space_group": "Pc", "property": "altermagnetism and spin splitting", "method": {"name": "r²SCAN+U (U = 3 eV on Cu)", "program": "dft", "known_error": "Its classing of a given order agreed with a second analysis for all 137 antiferromagnets in our tests, so it is as sure as the calculated order and structure."}, "notes": ["The values leave out spin–orbit coupling.", "The remaining notes are on the crystal's structure and ground state.", "The magnetic orders were compared without spin–orbit coupling, which is strong on Ru, and can change which is lowest.", "r²SCAN+U can choose the wrong magnetic order, or give one to a crystal that really has none.", "Where Cu is beyond divalent, the gap and the moments can be false: r²SCAN with a U gave both to LaCuO₃, whose films are paramagnetic metals (Wang et al., arXiv:2504.07369, 2025).", "With a U, an order of the d orbitals can distort a crystal far more than it really does."], "caution": "The crystal's structure or ground state is in some doubt; see the notes after the results.", "structure": {"cell": {"a": 4.686, "b": 4.687, "c": 10.085, "beta": 116.38}, "sites": [["Cu", "2a", 0, 0.2461, 0], ["Ru", "2a", 0.3272, 0.2331, 0.3325], ["Ta", "2a", 0.6671, 0.269, 0.6688], ["O", "2a", 0.0248, 0.0608, 0.8297], ["O", "2a", 0.3039, 0.4381, 0.4962], ["O", "2a", 0.3757, 0.0289, 0.1807], ["O", "2a", 0.6049, 0.4785, 0.818], ["O", "2a", 0.6789, 0.0586, 0.4977], ["O", "2a", 0.9696, 0.4315, 0.1681]], "relaxed_in": "r²SCAN+U (U = 3 eV on Cu)", "starting_structure": "a calculated one from the Alexandria database"}, "values": {"is_altermagnet": false, "largest_spin_moment_within_a_sphere_μB": 1.45, "best_other_order_less_best_altermagnet_meV_per_magnetic_atom": -8.5}, "ground_state": {"method": "r²SCAN+U", "program": "dft", "energy_above_hull_meV_per_atom": 33, "magnetic_order": "antiferromagnetic"}, "notes_on_the_results": {"notes": ["In the calculated order, spins are parallel out to 3.00 Å, and opposed in all of the Cu–Ru pairs at 3.54 Å and in none at 3.62 Å. The real crystal's pattern can be another.", "It isn't an altermagnet, since a translation takes one spin's atoms to the other's, which makes the two spins' bands the same at every k-point. Of the orders that were searched, the best altermagnet lies 8.5 meV per Cu or Ru atom higher.", "The remaining notes are on the crystal's structure and ground state.", "The crystal's relaxation began in space group P4_2nm with 18 atoms in the primitive cell, and didn't keep that symmetry.", "The crystal has moments on Ru, which has no U, and in our tests on such compounds the gap in r²SCAN+U was typically a third of HSE06's."]}}